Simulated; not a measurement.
{"formula": "Tm3Al2", "space_group": "P4_2/mnm", "property": "surface energy and work function", "of": {"face": "(0 0 1)", "terminations": ["2 Tm, with Al at 1.49 Å beneath it as cut", "Al, with Tm at 0.39 Å beneath it as cut"]}, "method": {"name": "r²SCAN on a slab", "program": "our DFT code", "known_error": "In our r²SCAN tests on four faces of Fe and Ni, work functions were 0.25 to 1.0 eV too low, and Fe's mean surface energy matched measurement; other magnets' are untested."}, "notes": ["The slab was started in the crystal's magnetic order, and no other was tried at the face.", "The surface stress is rough: in our test on one face of a metal, it went from 0.8 to 1.9 N/m with the mesh and the thickness.", "The cut breaks 18.4 Tm–Al (3.01 to 3.16 Å), 15.3 Tm–Tm (3.46 to 3.75 Å) and 3.1 Al–Al (2.98 Å) bonds per nm², for the two new faces together.", "The slab's two sides differ, so its energy and stress are their means, and any pair of numbers is in the order of the terminations.", "The slab is bare and stoichiometric. A learned potential (PET-OMat) chose its cut and starting positions, from which r²SCAN relaxed it, with its middle held. A reconstruction may have been missed, and no other thickness was tried.", "The remaining notes are on the crystal's structure and ground state.", "Tm is calculated as trivalent, with its 4f electrons held in the core, so their moment and levels are left out. Its PAW file is pslibrary's, regenerated with an added f projector that was set by agreement with VASP."], "caution": "The crystal's structure or ground state is in some doubt; see the notes after the results.", "structure": {"cell": {"a": 8.08, "c": 7.498}, "sites": [["Tm", "4d", 0, 0.5, 0.25], ["Tm", "4f", 0.1518, 0.1518, 0], ["Tm", "4g", 0.2985, 0.7015, 0], ["Al", "8j", 0.3809, 0.3809, 0.1984]], "relaxed_in": "r²SCAN", "starting_structure": "a calculated one from the Materials Project", "slab": {"atoms": 40, "thickness_A": 15.0, "surface_cell": {"a": 8.08, "b": 8.08, "gamma": 90.0}}}, "values": {"mean_surface_energy_J_per_m2": 1.29, "work_function_eV": [2.95, 3.36], "mean_tensile_surface_stress_averaged_over_directions_N_per_m": 0.9, "outer_atoms_move_out_from_slab_middle_A": [{"Tm": -0.09}, {"Al": -0.3}]}, "ground_state": {"method": "r²SCAN", "program": "our DFT code", "energy_above_hull_meV_per_atom": 11, "magnetic_order_without_4f_moments": "antiferromagnetic"}, "notes_on_the_results": {"notes": ["The remaining notes are on the crystal's structure and ground state.", "Only some starts reach its moments, and DFT often gives such a metal moments that the real one lacks, so this one's may not be real. In the real crystal, ordered 4f spins can induce such weak moments, and set their order."]}, "run_times": {"this_property": ["The learned potential PET-OMat, first guess at the structure, which DFT may not use (20 atoms): 8 s on 4 vCPUs (AMD EPYC).", "The learned potential PET-OMat, screening and relaxations of candidate slabs, 4 runs: from 56 s (at most 96 atoms, 1 face) to 2.5 min (at most 96 atoms, 12 faces) on 16 vCPUs (AMD EPYC), summing to 6.3 min.", "Our DFT code, r²SCAN relaxation in a fixed cell, 5 runs (spin-polarised, cell with vacuum): from 6.6 min (40 atoms, 20 k-points, 6 steps) to 24 min (80 atoms, 15 k-points, 6 steps) on 16 vCPUs, summing to 64 min.", "Our DFT code, r²SCAN single point, 9 runs (spin-polarised): from 3.0 min (20 atoms, 441 k-points) to 62 min (80 atoms, 32 k-points, cell with vacuum) on 16 vCPUs, summing to 2.3 h.", "Together these used 55 vCPU-hours.", "These runs were for 5 cuts of its faces together."]}}